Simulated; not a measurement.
{"formula": "LiAg2NbSe4", "space_group": "P-42m", "property": "band gap under pressure", "method": {"name": "r²SCAN+rVV10, from cells of slightly less and more volume with the shape and atoms relaxed, at 0 K", "program": "dft", "known_error": "In our tests of r²SCAN on nine mostly stiff crystals without moments, the gap's dE/d ln V was on average 1.0 eV from the measured one and its dE/dP 7 meV per GPa, though a soft crystal's error per GPa can be many times that."}, "notes": ["The remaining notes are on the crystal's structure and ground state.", "r²SCAN+rVV10 puts Cu's and Ag's filled d levels too high, so such a compound's gap is typically 0.6 to 1.1 eV too narrow, and can close."], "caution": "Some of these results are doubtful; see the notes after them.", "structure": {"cell": {"a": 6.055, "c": 6.255}, "sites": [["Li", "1a", 0, 0, 0], ["Ag", "2f", 0.5, 0, 0.5], ["Nb", "1c", 0, 0, 0.5], ["Se", "4n", 0.2272, 0.2272, 0.2608]], "relaxed_in": "r²SCAN+rVV10", "starting_structure": "a calculated one, made by putting other elements into a structure from the Materials Project or the Crystallography Open Database and relaxing it with the learned potential PET-OMat"}, "values": {"gap_slope_with_pressure_meV_per_GPa": -54.8, "gap_slope_with_log_volume_eV": 0.98, "least_direct_gap_slope_with_log_volume_eV": 0.78, "hydrostatic_bulk_modulus_GPa": 17.8}, "ground_state": {"method": "r²SCAN+rVV10", "program": "dft", "energy_above_hull_meV_per_atom": 35, "band_gap_eV": 1.33, "magnetic_order": "none"}, "notes_on_the_results": {"notes": ["With 2% less and more volume (steps of 0.02 in ln V), and the shape and atoms relaxed, the pressure changes by +0.37 and −0.34 GPa, which is a bulk modulus of 17.8 GPa. Each 1% of volume changes a by 0.25% and c by 0.49%.", "The r²SCAN+rVV10 gap changes by −20 meV when squeezed and by +19 meV when stretched, so dE/d ln V is 0.98 eV and dE/dP is −54.8 meV per GPa.", "The least direct gap changes by −16 meV when squeezed and by +15 meV when stretched, so its dE/d ln V is 0.78 eV and its dE/dP is −43.8 meV per GPa.", "A slope of under 1 eV in the volume is within the method's error, so even its sign is unsure."]}, "run_times": {"this_property": ["r²SCAN+rVV10 relaxation in a fixed cell, 5 runs (8 atoms, 180 k-points): from 5 s (1 step) to 17 s (4 steps) on 16 vCPUs, summing to 57 s.", "r²SCAN+rVV10 single point with band energies, 3 runs (8 atoms, bands at 53 k-points): from 21 s (36 k-points) to 22 s (48 k-points) on 4 vCPUs (Intel Xeon), summing to 64 s.", "Together these used 19 vCPU-minutes."]}}